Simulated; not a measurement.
{"formula": "Ba2NpTaO6", "space_group": "C2/m", "property": "Mössbauer parameters", "of": {"nucleus": "237Np"}, "method": {"name": "r²SCAN", "program": "dft", "known_error": "In our tests its isomer shifts missed 6 measured ones by 6 mm/s on average, of a range of 92."}, "notes": ["The parameters are for atoms at rest. They are calculated with harder PAW data than usual. Velocities are for the γ ray of 59.54 keV. They are calculated without the U, on the structure and in the magnetic order that r²SCAN+U gave. The coupling is eQVzz, for the ground level's tabulated quadrupole moment Q of +3886 mb (Stone, IAEA, INDC(NDS)-0833, 2021).", "The isomer shift is against NpAl₂, from the density at the nucleus by a straight line that is fitted to the measured shifts of 6 sites. So few sites, of which only one is in a metal, make the known error itself unsure. The one of Np(VI) was missed by 16 mm/s when it was left out of the fit. We haven't compared this nucleus's calculated couplings with measured ones.", "Spin–orbit coupling is left out, which can move the gradients at and beside Np and Ta. In our tests it moved some heavy elements' by next to nothing, and Bi's in Bi₂Se₃ by over half.", "The gradients are those of the magnetic state, whose order, uneven filling of the orbitals or slight distortion can give a site a gradient or an asymmetry that the structure's symmetry forbids.", "The remaining notes are on the crystal's structure and ground state.", "The ground state's moments on neptunium are the spins alone, without the orbital moments that spin–orbit coupling brings. The real moments on neptunium, and their order, may be quite different, or they may vanish.", "With spin–orbit coupling a gap in r²SCAN+U is usually too narrow, so it needn't be nearer the real one than the gap without.", "r²SCAN+U can choose the wrong magnetic order, or give one to a crystal that really has none."], "caution": "The crystal's structure or ground state is in some doubt; see the notes after the results.", "values": {"sites": {"Np": {"isomer_shift_mm_per_s": 22, "quadrupole_coupling_mm_per_s": null}}}, "structure": {"cell": {"a": 10.477, "b": 6.046, "c": 6.127, "beta": 124.98}, "sites": [["Ba", "4i", 0.2471, 0, 0.7392], ["Np", "2a", 0, 0, 0], ["Ta", "2d", 0, 0.5, 0.5], ["O", "4i", 0.2713, 0, 0.2084], ["O", "8j", 0.0358, 0.2668, 0.3086]], "relaxed_in": "r²SCAN+U (U = 1 eV on Np)", "starting_structure": "a calculated one from the Open Quantum Materials Database"}, "ground_state": {"method": "r²SCAN+U", "program": "dft", "energy_above_hull_meV_per_atom": 0, "magnetic_order": "antiferromagnetic"}, "notes_on_the_results": {"notes": ["At Np the calculation gives a quadrupole coupling eQVzz of −43.63 mm/s, from Vzz = −22.3 at 50° to its shortest bond (to O) and η = 0.30, with Vzz in 10²¹ V/m².", "No quadrupole coupling is given as a value, since the f shell may be partly filled, and this calculation can't be relied on for which of its orbitals are filled.", "No hyperfine field is given, since at Np it usually comes mostly from the 5f electrons' orbital moment, which needs spin–orbit coupling.", "The remaining notes are on the crystal's structure and ground state.", "The crystal's relaxation began in space group P-1 with 10 atoms in the primitive cell, and ended within 0.03 Å of the higher symmetry of space group C2/m.", "The electrons with a U may settle in several states, and this is the lowest that a search found in this cell."]}, "run_times": {"this_property": ["r²SCAN single point, 2 runs (20 atoms, spin-polarised): 10 s (32 k-points) and 71 s (108 k-points) on 16 vCPUs.", "r²SCAN single point with electric field gradients (20 atoms, 108 k-points, spin-polarised, 800 eV cutoff): 2.8 min on 16 vCPUs (Intel Xeon).", "Together these used 67 vCPU-minutes."]}}